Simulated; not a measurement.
{"formula": "SrCa6Ir", "space_group": "C2/c", "property": "vacancy", "of": {"defect": "Ca vacancy", "site": ["Ca", "8f", 0.1506, 0.0748, 0.5371], "ends_as": "Sr on Ca's site beside a vacancy of Sr", "charge": 0}, "method": {"name": "r²SCAN supercell, relaxed in a fixed cell", "program": "dft", "known_error": "In 25 pure metals the vacancy's energy was 0.3 eV from the measured one on average and up to 1.1 eV off; no alloy or metallic compound was checked, and of magnetic compounds only two oxides, whose O vacancies were 0.3 and 0.9 eV too high."}, "notes": ["It is in a supercell of 48 atoms that repeats every 12.5 Å.", "An element's sites are numbered in the order in which the structure lists them.", "The values leave out spin–orbit coupling."], "caution": "Some of these results are doubtful; see the notes after them.", "structure": {"cell": {"a": 13.891, "b": 6.966, "c": 13.726, "beta": 102.12}, "sites": [["Sr", "4e", 0, 0.0859, 0.25], ["Ca", "8f", 0.0776, 0.4084, 0.8974], ["Ca", "8f", 0.1506, 0.0748, 0.5371], ["Ca", "8f", 0.2137, 0.4167, 0.1718], ["Ir", "4c", 0.25, 0.25, 0]], "relaxed_in": "r²SCAN", "starting_structure": "a calculated one from the Alexandria database"}, "values": {"formation_energy_with_its_atom_put_in_its_element_eV": 0.93, "the_same_with_no_atom_moved_eV": 1.92, "element_as": "fcc Ca (space group Fm-3m)", "change_of_net_moment_muB": 0.3}, "ground_state": {"method": "r²SCAN", "program": "dft", "energy_above_hull_meV_per_atom": 21, "magnetic_order": "none"}, "notes_on_the_results": {"notes": ["Those differ slightly, which adds to the error of any difference between the runs, and can by itself fail a check.", "Of the sites that DFT relaxed, the cheapest is Ca2.", "Relaxing moves the nearest atom, Ir, by 0.04 Å outwards. One Sr atom moves into the empty site and leaves its own, so the defect is an antisite beside a vacancy of Sr. The only distance that shortens by 0.4 Å or more, to under 3.6 Å, is Ir–Sr, from 4.93 to 2.88 Å.", "A learned potential (PET-OMat) gave DFT its first guesses, and found no other low minimum by pushing the atoms around this vacancy. From the undistorted crystal, DFT reached the same energy. Also relaxed: Ca3, 0.01 eV higher (its largest move is Sr's 3.93 Å and its shortest new contact is Ir–Sr at 2.90 Å); Ca1, 0.02 eV higher (its largest move is Sr's 3.82 Å and its shortest new contact is Ir–Sr at 2.87 Å).", "The crystal lies above a mixture that has elemental Ca, so Ca's chemical potential in it may be above the element's, which would raise the energy by as much.", "The remaining notes are on the crystal's structure and ground state.", "No moments are counted, by the atomic spheres and the net moment, but the run that gives the ground state's energy is spin-polarised, which the real crystal may not be. Its spin density's absolute value adds up to 0.12 μB per atom. Other results here may be for a state without spin."]}, "run_times": {"this_property": ["The learned potential PET-OMat, relaxations of a supercell with a vacancy (47 atoms, 3 defect positions): 82 s on 16 vCPUs (AMD EPYC).", "r²SCAN relaxation in a fixed cell, 6 runs (8 k-points): from 57 s (48 atoms, 4 steps) to 9.5 min (47 atoms, spin-polarised, 2 steps) on 16 vCPUs, summing to 23 min.", "r²SCAN single point, 6 runs (47 atoms, 8 k-points, spin-polarised): 8.3 to 18 min each on 16 vCPUs, summing to 79 min.", "r²SCAN single point, 9 runs: from 32 s (47 atoms, 8 k-points) to 43 min (47 atoms, 84 k-points, spin-polarised) on 16 vCPUs, summing to 82 min.", "r²SCAN single point (16 atoms, 24 k-points): 20 s on 4 vCPUs (AMD EPYC).", "Together these used 49 vCPU-hours.", "Its runs, timed or not, include those on the perfect crystal, but not any shared ones behind its element's energy."]}}